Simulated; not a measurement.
{"formula": "HfTi5N6", "space_group": "C2/m", "property": "relaxed structure and formation energy", "method": {"name": "r²SCAN", "program": "dft", "known_error": "On compounds other than oxides and halides in our tests, it missed measured formation enthalpies by 0.06 eV per atom and volumes by 1.6% on average. Its competing phases and elements may have used one too. Put on one zero, their energies agreed within 0.13 meV per atom in nine of ten, but about one magnetic run in fifty ended in another state."}, "notes": ["A learned potential took the relaxation's first steps, and DFT finished it. No distortion of lower symmetry was looked for, except any that an order of spins or orbitals brings, so the crystal may be unstable against one.", "The values with spin–orbit coupling rest on a further run, with no atom moved. All the others leave it out.", "The hull is built from a list of measured and predicted phases of these elements, in the same method. Most of those were relaxed by a learned potential and then loosely by DFT, which in a few left the potential's cell as it was.", "In our tests the cohesive energies of 22 transition metals missed by 0.4 eV per atom on average, and a compound carries its elements' errors in proportion.", "The states at the Fermi level are averaged over about 0.1 eV.", "A label such as Ti1 counts that element's sites, in the structure's order.", "The formation energy is relative to hcp Hf, ω-Ti (lower in r²SCAN than its usual form) and N₂ molecules.", "Our list of phases has no other structure of this formula, so none was compared."], "values": {"formation_energy_eV_per_atom": -1.917, "energy_above_hull_meV_per_atom": 21, "cohesive_energy_eV_per_atom": 6.79, "band_gap_eV": 0.0, "states_at_fermi_level_per_eV_per_atom": 0.41, "unenhanced_sommerfeld_coefficient_mJ_per_K2_per_mol_of_atoms": 0.96, "density_g_per_cm3": 7.03, "volume_Å3_per_atom": 9.88, "magnetic_order": "none", "formation_energy_with_spin_orbit_eV_per_atom": -1.917, "band_gap_with_spin_orbit_eV": 0.0, "states_at_fermi_level_with_spin_orbit_per_eV_per_atom": 0.41, "dimensions_of_bonding": 3, "is_polar": false, "nearest_neighbours_Å": {"Ti–N": 2.09, "Hf–N": 2.18}, "neighbours": {"Hf": "6 N at 2.18 Å and 12 Ti (2 at 3.03, 6 at 3.04 and 4 at 3.05 Å) [HfN₆ octahedron]", "Ti1": "6 N (2 at 2.11 and 4 at 2.14 Å), 10 Ti (2 at 3.00, 4 at 3.04 and 4 at 3.05 Å) and 2 Hf at 3.04 Å [TiN₆ octahedron]", "Ti2": "6 N (2 at 2.14 and 4 at 2.15 Å), 9 Ti at 3.01 to 3.06 Å and 3 Hf (1 at 3.03 and 2 at 3.04 Å) [TiN₆ octahedron]", "Ti3": "6 N (2 at 2.09, 2 at 2.14 and 2 at 2.18 Å), 10 Ti at 3.00 to 3.11 Å and 2 Hf at 3.05 Å [TiN₆ octahedron]", "N1": "5 Ti (1 at 2.11, 2 at 2.15 and 2 at 2.18 Å) and 1 Hf at 2.18 Å", "N2": "5 Ti (1 at 2.09, 3 at 2.14 and 1 at 2.15 Å) and 1 Hf at 2.18 Å"}, "lowest_mixture_of_other_formulas": [{"formula": "TiN", "space_group": "Fm-3m", "share_of_atoms": 0.833, "formation_energy_eV_per_atom": -1.943, "structure_is_from": "the Materials Project"}, {"formula": "HfN", "space_group": "P6_3/mmc", "share_of_atoms": 0.167, "formation_energy_eV_per_atom": -1.918, "structure_is_from": "OQMD"}], "energy_above_that_mixture_meV_per_atom": 21}, "structure": {"cell": {"a": 5.255, "b": 9.113, "c": 5.251, "beta": 109.39}, "sites": [["Hf", "2a", 0, 0, 0], ["Ti", "2d", 0, 0.5, 0.5], ["Ti", "4g", 0, 0.332, 0], ["Ti", "4h", 0, 0.1707, 0.5], ["N", "4i", 0.2544, 0, 0.7467], ["N", "8j", 0.2462, 0.3312, 0.7457]], "relaxed_in": "r²SCAN", "before_relaxation": {"source": "a calculated one from the Alexandria database", "space_group": "C2/m", "cell": {"a": 5.274, "b": 9.162, "c": 5.271, "beta": 109.43}, "sites": [["Hf", "2a", 0, 0, 0], ["Ti", "2d", 0, 0.5, 0.5], ["Ti", "4g", 0, 0.3319, 0], ["Ti", "4h", 0, 0.1706, 0.5], ["N", "4i", 0.2542, 0, 0.747], ["N", "8j", 0.2462, 0.3316, 0.7458]]}}, "notes_on_the_results": {"notes": ["The HfN in the mixture lies 39 meV per atom below a measured form, which is in space group Fm-3m (COD 1539063).", "The relaxed crystal is itself among the listed phases, one from Alexandria.", "No lower state came from starting with parallel or opposed spins."]}, "run_times": {"relaxation_and_ground_state": ["The learned potential PET-MAD, first guess at the structure, which DFT may not use (12 atoms): 11 s on 4 vCPUs (AMD EPYC).", "r²SCAN single point, 8 runs (12 atoms): from 10 s (288 k-points, light settings) to 45 s (288 k-points, spin-polarised, light settings) on 4 vCPUs, summing to 3.5 min.", "r²SCAN single point, 3 runs (12 atoms, 288 k-points, spin-polarised, light settings): 6 to 35 s each on 16 vCPUs, summing to 50 s.", "r²SCAN single point (24 atoms, 144 k-points, spin-polarised, light settings): 3 s on one H100 GPU.", "r²SCAN relaxation, 2 runs (12 atoms): 11 s (768 k-points, 4 steps) and 13 s (288 k-points, 5 steps) on 16 vCPUs (AMD EPYC).", "r²SCAN single point with band energies (12 atoms, 448 k-points, bands at 583 k-points): 3 s on one H100 GPU.", "r²SCAN single point with density of states (12 atoms, 180 k-points, 1,440-point k-mesh for the density of states): 16 s on 16 vCPUs (AMD EPYC).", "r²SCAN+SOC single point with density of states (12 atoms, 180 k-points, 1,440-point k-mesh for the density of states): 4 s on one H100 GPU.", "Together these used 39 vCPU-minutes and 11 s of an H100."]}}